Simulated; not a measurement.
{"formula": "CaRh4Sn6", "space_group": "I-42m", "property": "plasma frequency and Fermi velocity", "method": {"name": "r²SCAN", "program": "The DFT code and BoltzTraP2 26.3.1", "known_error": "In our tests on 28 metals, its plasma frequencies missed the measured ones by 13% in the median and were mostly too high, most of all in the magnets Fe and FeSn, at 1.7 and 2.6 times the measured."}, "notes": ["BoltzTraP2 interpolated the bands from 102 irreducible k-points. The sums over the Fermi surface are at 300 K, without spin–orbit coupling. The plasma frequency is Drude's, unscreened. All electrons are taken to have one mean free path λ, which isn't calculated. Correlations that make electrons heavier are left out."], "structure": {"cell": {"a": 6.945, "c": 9.674}, "sites": [["Ca", "2a", 0, 0, 0], ["Rh", "8i", 0.1801, 0.1801, 0.4206], ["Sn", "4c", 0, 0.5, 0], ["Sn", "8i", 0.1687, 0.1687, 0.7023]], "relaxed_in": "r²SCAN", "starting_structure": "a calculated one, made by putting other elements into a structure from the Materials Project or the Crystallography Open Database and relaxing it with the learned potential PET-OMat"}, "values": {"plasma_frequency_eV": 2.91, "rms_fermi_velocity_1e5_m_per_s": 5.09, "resistivity_times_mean_free_path_1e-16_ohm_m2": 33.0, "lowest_plasma_frequency_eV": 2.04, "highest_plasma_frequency_eV": 3.27, "resistivity_times_mean_free_path_along_best_axis_1e-16_ohm_m2": 27.3, "resistivity_times_mean_free_path_along_worst_axis_1e-16_ohm_m2": 56.3}, "ground_state": {"method": "r²SCAN", "program": "dft", "energy_above_hull_meV_per_atom": 0, "magnetic_order": "none"}, "notes_on_the_results": {"notes": ["The plasma frequency is 3.27 eV in the ab plane and 2.04 along c, with a root mean square of 2.91. On their own k-mesh, these sums have 0.27 states per eV and atom at the Fermi level.", "The resistivity times λ is 27.3 × 10⁻¹⁶ Ω m² in the ab plane and 56.3 along c, with a harmonic mean of 33.0."]}, "run_times": {"this_property": ["r²SCAN single point with band energies (11 atoms, 192 k-points, bands at 40 k-points): 26 s on 4 vCPUs (AMD EPYC).", "r²SCAN single point with band energies, 2 runs (11 atoms, 192 k-points): 13 s (bands at 102 k-points) and 42 s (bands at 320 k-points) on 16 vCPUs.", "BoltzTraP2, band interpolation and Boltzmann transport, 2 runs (11 atoms, 4 bands): 4 s (40 irreducible k-points) and 4 s (102 irreducible k-points) on 4 vCPUs (AMD EPYC).", "Together these used 17 vCPU-minutes."]}}